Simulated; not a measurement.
{"formula": "Ba2NiRh2", "space_group": "Immm", "property": "magnetocrystalline anisotropy and orbital moments", "method": {"name": "r²SCAN with spin–orbit coupling, in the projected form, by second variation, summed by tetrahedra", "program": "dft", "known_error": "On 20 ferromagnetic metals in our tests, given their measured structures and orders, it had the measured easy direction for 16 and the anisotropy constant within a factor of two for 10, but another order can reverse its sign. r²SCAN has no unique form for spins that can tilt. On 60 random magnets with small cells, in the DFT code but with smearing, older PAW data and coarser k-meshes, the spin–orbit part in its multicollinear form, which we trust less, differed from the projected form's by a median of 21%, and had the other sign for 6. In the projected form, second variation came within 10% of self-consistent runs for 56 of the 58 of those that had both."}, "notes": ["The anisotropy is for 0 K, and includes the dipolar energy. We haven't tested the orbital moments against measurements."], "caution": "The crystal's structure or ground state is in some doubt; see the notes after the results.", "values": {"anisotropy_constant_MJ_per_m3": 0.11, "anisotropy_energy_meV_per_magnetic_atom": 0.041, "easy_axis": "[1 0 0.42]", "hard_axis": "b", "direction_is_clear_of_the_k_point_error": true, "orbital_moments_μB": {"spins along [1 0 0.42]": {"Rh": 0.043}, "spins along [1 0 −0.47]": {"Rh": 0.042}}}, "structure": {"cell": {"a": 4.432, "b": 5.263, "c": 10.057}, "sites": [["Ba", "4i", 0, 0, 0.3094], ["Ni", "2b", 0, 0.5, 0.5], ["Rh", "4g", 0, 0.2467, 0]], "relaxed_in": "r²SCAN", "starting_structure": "a calculated one from the Alexandria database"}, "ground_state": {"method": "r²SCAN", "program": "dft", "energy_above_hull_meV_per_atom": 76, "magnetic_order": "antiferromagnetic"}, "notes_on_the_results": {"notes": ["In the calculated order, spins are parallel out to 2.67 Å, and opposed in all of the Rh–Rh pairs at 4.43 Å and in all at 5.14 Å. The real crystal's pattern can be another.", "Spin–orbit coupling is added to the collinear state by second variation. In r²SCAN the spin moments within atomic spheres are Rh ±0.36 μB.", "The easiest direction is [1 0 0.42]. Spins along [1 0 −0.47] cost 0.041 meV per magnetic atom more, and along b, the hardest, 1.361. The barrier between the first two is K = 0.112 MJ/m³, to within about 0.030 from the k-points and how they are summed. The order has less symmetry than the crystal, and this is for the domain whose spins are reversed by the shortest step along [1 1 −1] and kept by that along [111].", "In meV per magnetic atom, the energy along [1 0 −0.47] less that along [1 0 0.42] is made of +0.0330 from spin–orbit coupling in second variation with smearing, +0.0079 from removing the smearing and +0.0002 from the dipolar fields between the atoms (without a sample's shape). Half the change in each element's spin–orbit energy is Ba +0.0042, Ni +0.0029, Rh +0.0248. That splits what two elements cause together equally between them, and would add up to the first part if second order were exact.", "Orbital moments are means over a site's atoms, projected on orthogonalised (Löwdin) atomic orbitals, in second variation, and positive where parallel to the atom's spin.", "The dipolar part is summed over the spin density of the run without spin–orbit coupling. It leaves out each atom's field on itself, taking an atom to be all the points that lie nearest to it.", "In its projected form, r²SCAN sees the spin density only along the direction that is being tested, so a tilt of the spins away from that direction has no exchange field.", "The finest k-mesh has 5,184 points. The directions' energies are summed on it by tetrahedra, which have no smearing but converge more slowly with the k-mesh. The density, the spin and orbital moments and the elements' shares have a Gaussian smearing of 0.1 eV. The PAW data and the cutoff, of 528 eV, are the defaults of the DFT code.", "The remaining notes are on the crystal's structure and ground state.", "DFT often gives a metal weak moments that the real one lacks, so this one's may not be real.", "The ground state leaves out spin–orbit coupling, which is strong on Rh, and can change or remove the moments, and with them the order and any gap."]}, "run_times": {"this_property": ["r²SCAN single point (10 atoms, 192 k-points, spin-polarised): 46 s on 8 vCPUs (Intel Xeon).", "NumPy and SciPy, dipolar sum over the spin density: 9 s on 8 vCPUs (Intel Xeon).", "r²SCAN single point with force-theorem magnetic anisotropy, continued from the converged state, 2 runs (10 atoms, 192 k-points, spin-polarised): 9.1 min (1,536-point k-mesh for the non-self-consistent bands) and 34 min (5,184-point k-mesh for the non-self-consistent bands) on 8 vCPUs (Intel Xeon).", "Together these used 5.8 vCPU-hours."]}}